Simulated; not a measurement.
{"formula": "Pd9Ga2Sn", "space_group": "P4/mmm", "property": "Bader charges", "method": {"name": "r²SCAN, with Bader's analysis of the density", "program": "our DFT code", "known_error": "In our tests on over 100 crystals, our DFT code's and VASP's mean charges of an element differed by 0.01 e in the median, and by about 0.3 e at most, in perchlorates, where our DFT code's match a calculation with all the electrons."}, "notes": ["Sites are numbered by element in the order of the structure's list, and are given only where an element's atoms differ by 0.05 e or more.", "A Bader charge is not an oxidation state: in a salt it's usually smaller, and in an alloy it also counts how the atoms share the space.", "Our own script averages the atoms' charges, and gives any maximum of the density on a bond between two like atoms of a non-metal or metalloid to those atoms.", "Electrons between the atoms, as in an electride, count as an atom's unless the density has a maximum there.", "The values leave out spin–orbit coupling."], "structure": {"cell": {"a": 3.939, "c": 11.695}, "sites": [["Pd", "1a", 0, 0, 0], ["Pd", "2e", 0, 0.5, 0.5], ["Pd", "2g", 0, 0, 0.3369], ["Pd", "4i", 0, 0.5, 0.1744], ["Ga", "2h", 0.5, 0.5, 0.3386], ["Sn", "1c", 0.5, 0.5, 0]], "relaxed_in": "r²SCAN", "starting_structure": "a calculated one from the Alexandria database"}, "values": {"mean_charges_e": {"Pd": -0.25, "Ga": 0.69, "Sn": 0.89}, "charges_of_unlike_sites_e": {"Pd1": -0.32, "Pd2": -0.25, "Pd3": -0.21, "Pd4": -0.26}, "mean_basin_volumes_Å3": {"Pd": 15.8, "Ga": 12.0, "Sn": 15.3}}, "ground_state": {"method": "r²SCAN", "program": "our DFT code", "energy_above_hull_meV_per_atom": 47, "magnetic_order": "none"}, "run_times": {"this_property": ["Our DFT code, r²SCAN single point with Bader charges (12 atoms, 486 k-points): 30 s on 4 vCPUs (AMD EPYC)."]}}